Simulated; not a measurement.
{"formula": "Cs2AgCaF6", "space_group": "P4/mmm", "property": "Bader charges", "method": {"name": "r²SCAN, with Bader's analysis of the density", "program": "our DFT code", "known_error": "In our tests on over 100 crystals, our DFT code's and VASP's mean charges of an element differed by 0.01 e in the median, and by about 0.3 e at most, in perchlorates, where our DFT code's match a calculation with all the electrons."}, "notes": ["Sites are numbered by element in the order of the structure's list, and are given only where an element's atoms differ by 0.05 e or more.", "A Bader charge is not an oxidation state: in a salt it's usually smaller, and in an alloy it also counts how the atoms share the space.", "Our own script averages the atoms' charges, and gives any maximum of the density on a bond between two like atoms of a non-metal or metalloid to those atoms.", "Electrons between the atoms, as in an electride, count as an atom's unless the density has a maximum there.", "The remaining notes are on the crystal's structure and ground state.", "Without a U, r²SCAN can turn an insulating oxide or halide with moments into a metal.", "r²SCAN can give a metal moments that are too large, or that the real one lacks, and can choose the wrong order."], "caution": "The crystal's structure or ground state is in some doubt; see the notes after the results.", "values": {"mean_charges_e": {"Cs": 0.91, "Ag": 1.23, "Ca": 1.67, "F": -0.79}, "charges_of_unlike_sites_e": {"F1": -0.86, "F2": -0.73, "F3": -0.78}, "mean_basin_volumes_Å3": {"Cs": 31.8, "Ag": 14.5, "Ca": 11.5, "F": 15.0}}, "structure": {"cell": {"a": 4.494, "c": 8.888}, "sites": [["Cs", "2g", 0, 0, 0.2416], ["Ag", "1c", 0.5, 0.5, 0], ["Ca", "1d", 0.5, 0.5, 0.5], ["F", "2e", 0, 0.5, 0.5], ["F", "2f", 0, 0.5, 0], ["F", "2h", 0.5, 0.5, 0.2445]], "relaxed_in": "r²SCAN", "starting_structure": "a calculated one from the Alexandria database"}, "ground_state": {"method": "r²SCAN", "program": "our DFT code", "energy_above_hull_meV_per_atom": 19, "magnetic_order": "antiferromagnetic", "kind_of_order_is_decided_in_this_method": false}, "notes_on_the_results": {"notes": ["The remaining notes are on the crystal's structure and ground state.", "The magnetic order is undecided, since the lowest states are too close to rank with confidence.", "The Ag ions lie on a symmetry axis and, by a rough count from the net moment, may have their d level partly filled, and no run started from a Jahn–Teller distortion that alternates from ion to ion. So r²SCAN could have missed a gap that needs such a distortion, or an order of the orbitals or charges."]}, "run_times": {"this_property": ["Our DFT code, r²SCAN single point with Bader charges (20 atoms, 256 k-points, spin-polarised): 51 s on 16 vCPUs (Intel Xeon)."]}}